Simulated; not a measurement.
{"formula": "BaSrRh2Sn2", "space_group": "P4mm", "property": "magnetic moments under pressure", "method": {"name": "r²SCAN, from cells of slightly less and more volume with the shape and atoms relaxed, at 0 K", "program": "dft", "known_error": "In our tests of r²SCAN on three strongly magnetic metals, the net moment's fall with pressure was within 12% of the measured one in two of them, but three times too small in YFe₂, and in 29 crystals whose d ln m/d ln V was 1 or more, another meta-GGA found no magnetic order in half, and typically differed by a factor of two in the rest."}, "notes": ["The values leave out spin–orbit coupling."], "caution": "Some of these results are doubtful; see the notes after them.", "structure": {"cell": {"a": 4.613, "c": 7.818}, "sites": [["Ba", "1a", 0, 0, 0], ["Sr", "1b", 0.5, 0.5, 0.3785], ["Rh", "2c", 0.5, 0, 0.6706], ["Sn", "1a", 0, 0, 0.4954], ["Sn", "1b", 0.5, 0.5, 0.8428]], "relaxed_in": "r²SCAN", "starting_structure": "a calculated one from the Open Quantum Materials Database"}, "values": {"log_moment_slope_with_log_volume": null, "hydrostatic_bulk_modulus_GPa": null}, "ground_state": {"method": "r²SCAN", "program": "dft", "energy_above_hull_meV_per_atom": 29, "magnetic_order": "ferromagnetic", "kind_of_order_is_decided_in_this_method": false}, "notes_on_the_results": {"notes": ["Under pressure the cell's shape doesn't follow smoothly, so the numbers that follow may be far off, and don't count as results. With 2% less and more volume (steps of 0.02 in ln V), and the shape and atoms relaxed, in the same magnetic order, the pressure changes by +0.64 and −0.67 GPa, which is a bulk modulus of 32.7 GPa. Each 1% of volume changes a by 0.47% and c by 0.05%. The moments are lost when squeezed, so no slope is given. From the squeezed cell to the stretched one, the integral of the spin density's size is 0.000, 0.066 and 0.104 μB per atom.", "Its elastic constants didn't settle whether the structure is mechanically stable, and these results are for it with its symmetry kept.", "The remaining notes are on the crystal's structure and ground state.", "The magnetic order is undecided, since the lowest states are too close to rank with confidence. DFT often gives a metal weak moments that the real one lacks, so this one's may not be real."]}, "run_times": {"this_property": ["r²SCAN relaxation in a fixed cell, 9 runs (6 atoms, 512 k-points, spin-polarised): from 18 s (2 steps) to 38 s (4 steps) on 16 vCPUs, summing to 4.4 min."]}}